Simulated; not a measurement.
{"formula": "MgZn3S4", "space_group": "I-42m", "property": "point defect", "of": {"defect": "interstitial Zn"}, "method": {"name": "HSE06 supercell at one k-point, with the atoms held where r²SCAN left them after a search in PBEsol, and corrected for its size", "program": "VASP 6.6.1, with our DFT code for the band gap and the permittivities, and pydefect 0.10.1 for the correction"}, "notes": ["Charges from +2 to 0 were calculated, in a supercell of 48 atoms whose images lie 10.2 Å apart. There, at one mean-value k-point, away from Γ, VASP relaxed seven defect structures with PBEsol, and then, with r²SCAN, the best at each charge that the defect held. A relaxation stops, often at its first step in the second functional, once it is predicted to gain under 4 meV more in the first or 8 meV in the second, and that gain is counted. One that runs out of steps may have up to 50 meV left. The size correction (after Kumagai and Oba) uses a static permittivity of 7.9 to 8.0 by axis.", "Each charge's spin was chosen at a k-point that splits degenerate levels, and in PBEsol unless another came close there, so a higher one may be the true one. Only its likeliest places were calculated, so a lower one may have been missed. Only the nearest neighbours are listed, so longer bonds may be left out.", "The remaining notes are on the crystal's structure and ground state.", "The gap in r²SCAN is typically 20 to 30% too narrow, by our tests."], "caution": "Some of these results are doubtful; see the notes after them.", "structure": {"cell": {"a": 5.459, "c": 10.907}, "sites": [["Mg", "2a", 0, 0, 0], ["Zn", "2b", 0, 0, 0.5], ["Zn", "4d", 0, 0.5, 0.25], ["S", "8i", 0.2423, 0.2423, 0.3718]], "relaxed_in": "r²SCAN", "starting_structure": "a calculated one from the Alexandria database"}, "values": {"host_band_gap_eV": 3.62, "stable_charges": [2, 1, 0], "further_charges_may_be_stable": true, "transition_levels": [{"charges": "+2/+1", "above_valence_band_eV": 2.9, "below_conduction_band_eV": 0.72}, {"charges": "+1/0", "above_valence_band_eV": 2.9, "below_conduction_band_eV": 0.71}]}, "ground_state": {"method": "r²SCAN", "program": "our DFT code", "energy_above_hull_meV_per_atom": 17, "magnetic_order": "none"}, "notes_on_the_results": {"notes": ["VASP then ran HSE06 on four of the defect's structures and on the perfect cell, with the atoms held. Those are the states that were stable in r²SCAN or might become so, and the hybrid hasn't tested any other charge. The valence-band top is the perfect cell's highest level, moved by r²SCAN's step from its k-point to the true top, and the gap of 3.6 eV is HSE06's by our DFT code.", "As the Fermi level rises through the gap, the defect's charge goes from +2 to +1, then 0. (+2/+1) lies 2.90 eV above the valence-band top and 0.72 eV below the conduction-band bottom. (+1/0) lies 2.90 eV above the valence-band top and 0.71 eV below the conduction-band bottom. No negative state was found to be stable in the gap.", "Counting from the valence-band top, the study from r²SCAN's energies, in the same gap, has (+2/+1) at 2.62 eV; (+1/0) unsettled at 3.01 eV. That study's energy at a charge of +1 isn't plain r²SCAN's, whose self-interaction tends to spread a carrier. The trapped electron's energy is taken from its orbital, as calculated in the same structure without that carrier. Not all of that study's levels are settled.", "At a charge of +2, it has 4 S at 2.32 Å. At a charge of +1, with one unpaired electron and 38% of the atoms' spin on one Zn, it has 4 S at 2.45 Å, 4 Zn at 2.80 to 2.84 Å and 2 Mg at 2.86 Å. At a charge of 0, it has 4 S at 2.59 to 2.64 Å, 4 Zn at 2.69 to 2.77 Å and 2 Mg at 2.75 Å.", "With self-interaction taken out, the study in r²SCAN traps an electron 0.99 eV from the conduction-band bottom, at a charge of +1. Methods can differ by half an eV or more on such a carrier, even on one structure.", "No run was made at a negative charge, since the search stops where PBEsol shows no level of the defect's own for more electrons, so such a state isn't ruled out.", "The charge +1 is stable by only 0.01 eV, which is within this method's error, so it may not be stable at all. HSE06 often makes so wide a gap too narrow, by a few tenths of an eV or, in the widest, by over 2 eV, so levels may lie further from one edge or both than is given, and one just inside the true gap may be missed."], "on_the_method": {"known_error": "This sort of defect wasn't checked systematically, but donors' levels deeper than 0.1 eV were 0.3 eV from measured ones on average, and anion vacancies' 0.5 eV."}}, "run_times": {"this_property": ["Our DFT code, r²SCAN single point (8 atoms, 75 k-points): 7 s on 4 vCPUs (AMD EPYC).", "Our DFT code, HSE06 single point (8 atoms, 75 k-points): 20 s on 16 vCPUs (AMD EPYC).", "Our DFT code, r²SCAN single point with band energies (8 atoms, 147 k-points, bands at 4 k-points): 10 s on 4 vCPUs (AMD EPYC).", "Our DFT code, r²SCAN DFPT Γ-point phonons, permittivity and Born charges with their ground state (8 atoms, 5×5×5 k-mesh, further k-points of its own for the field's response): 21 s on 16 vCPUs (AMD EPYC).", "pydefect, finite-size charge corrections, 15 runs: 2 to 4 s each on 4 vCPUs, summing to 36 s.", "Its runs, timed or not, include those on the perfect crystal, and the semilocal search for the defect's structures."]}}